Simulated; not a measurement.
{"formula": "Y6Al2Sn", "space_group": "Immm", "property": "altermagnetism and spin splitting", "method": {"name": "r²SCAN", "program": "dft", "known_error": "Its classing of a given order agreed with a second analysis for all 137 antiferromagnets in our tests, so it is as sure as the calculated order and structure."}, "notes": ["The values leave out spin–orbit coupling."], "caution": "The crystal's structure or ground state is in some doubt; see the notes after the results.", "structure": {"cell": {"a": 9.636, "b": 9.782, "c": 10.847}, "sites": [["Y", "8l", 0, 0.2024, 0.1773], ["Y", "8m", 0.3015, 0, 0.2415], ["Y", "8n", 0.3138, 0.2792, 0], ["Al", "4e", 0.1457, 0, 0], ["Al", "4i", 0, 0, 0.3808], ["Sn", "2b", 0, 0.5, 0.5], ["Sn", "2d", 0.5, 0, 0.5]], "relaxed_in": "r²SCAN", "starting_structure": "a calculated one from the Alexandria database"}, "values": {"is_altermagnet": false, "largest_spin_moment_within_a_sphere_μB": 0.19}, "ground_state": {"method": "r²SCAN", "program": "dft", "energy_above_hull_meV_per_atom": 44, "magnetic_order": "antiferromagnetic"}, "notes_on_the_results": {"notes": ["In the calculated order, spins are opposed in half of the Y1–Y2 pairs at 3.59 Å and in none of the Y3–Y3 pairs at 3.59 Å. An element's sites are numbered as they come in the structure. The real crystal's pattern can be another.", "It isn't an altermagnet, since a translation takes one spin's atoms to the other's, which makes the two spins' bands the same at every k-point. None of the orders that were searched is one.", "The remaining notes are on the crystal's structure and ground state.", "Only some starts reach its moments, and DFT often gives such a metal moments that the real one lacks, so this one's may not be real."]}}